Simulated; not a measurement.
{"formula": "PuB2O6", "space_group": "C2", "property": "magnetic ground state among collinear orders", "method": {"name": "r²SCAN+rVV10", "program": "dft", "known_error": "On compounds of Ce, Yb and the actinides in our tests, it told rightly whether a magnet has a net moment or is an antiferromagnet in 29 of 41, and gave moments to 30 of 43 that have no magnetic order."}, "notes": ["The moments are spins alone, and a site's is that within a sphere whose radius is about 0.4 of its atom's shortest bond.", "A label such as O2 counts that element's sites, in the structure's order.", "The values with spin–orbit coupling rest on a further run, with no atom moved and the spins started along c. All the others leave it out. A small change in an actinide's spin doesn't show that the coupling matters little.", "A partly filled 5f shell has several states in r²SCAN, and a calculation can end in one that is up to 0.1 eV per atom above the lowest, with another gap and another ranking of the magnetic orders.", "The moments on plutonium are the spins alone, without the orbital moment, which opposes the spin and is usually as large or larger. The real moments on plutonium, and their order, may be quite different, or they may vanish.", "r²SCAN puts the filled 5f levels of plutonium too high and the empty ones too low, so the real gap may be much wider than r²SCAN's, as it was by 1.5 to 2 eV in our tests of three dioxides."], "caution": "Some of these results are doubtful; see the notes after them.", "structure": {"cell": {"a": 10.388, "b": 4.17, "c": 5.562, "beta": 109.21}, "sites": [["Pu", "2a", 0, 0, 0], ["B", "4c", 0.2002, 0.6007, 0.3951], ["O", "4c", 0.1007, 0.4912, 0.1953], ["O", "4c", 0.1017, 0.997, 0.8059], ["O", "4c", 0.2152, 0.9314, 0.4013]], "relaxed_in": "r²SCAN+rVV10", "starting_structure": "a guess, made by putting other elements into another crystal's structure, and relaxing or resizing it with learned potentials"}, "values": {"magnetic_order": "ferromagnetic", "kind_of_order_is_decided_in_this_method": false, "net_moment_μB_per_formula_unit": 2.0, "magnetisation_T": 0.2, "site_moments_μB": {"Pu": 1.64, "O2": -0.11}, "with_spin_orbit": {"sizes_of_spin_moments_μB": {"Pu": 1.55}, "net_spin_moment_μB_per_formula_unit": 1.9}, "without_it_on_the_same_k_points": {"sizes_of_spin_moments_μB": {"Pu": 1.64}, "net_spin_moment_μB_per_formula_unit": 2.0}, "list_of_orders": [{"order": "spins opposed in none of the Pu–Pu pairs at 4.17 Å, all at 5.56 Å and none at 5.60 Å", "energy_meV_per_magnetic_atom": 0.0}, {"order": "parallel spins", "energy_meV_per_magnetic_atom": 0}, {"order": "spins opposed in none of the Pu–Pu pairs at 4.17 Å, half at 5.56 Å and none at 5.60 Å", "energy_meV_per_magnetic_atom": 0.0}, {"order": "spins opposed in none of the Pu–Pu pairs at 4.17 Å, all at 5.56 Å and all at 5.60 Å", "energy_meV_per_magnetic_atom": 0.0}, {"order": "spins opposed in all of the Pu–Pu pairs at 4.17 Å, all at 5.56 Å and half at 5.60 Å", "energy_meV_per_magnetic_atom": 2.1}]}, "ground_state": {"method": "r²SCAN+rVV10", "program": "dft", "energy_above_hull_meV_per_atom": 0}, "notes_on_the_results": {"notes": ["By their coarse meshes of k-points, the list's energies can be several meV off.", "The magnetic order is undecided, since the lowest states are too close to rank with confidence. One of them has opposed spins and no net moment, and the values are for another.", "This is the lowest state found from 11 collinear starts. The list's distances and energies, per Pu, are from rougher runs with fewer k-points, on the structure relaxed from parallel spins. With the full k-points, and relaxed only where that promised a gain, the best other state (spins opposed in none of the pairs at 4.17 Å, all at 5.56 Å and all at 5.60 Å) lies within 0.1 meV per Pu of it. In the rougher runs, an opposed order at +2.1 meV per Pu has a gap in r²SCAN+rVV10 that is 0.14 eV wider than parallel spins'. The list leaves out further states, from 0.0 up."]}}